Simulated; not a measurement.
{"formula": "Mn6RhPt", "space_group": "P4/mmm", "property": "orbital make-up of the electronic states", "method": {"name": "r²SCAN, with Löwdin's projections of the states", "program": "our DFT code", "known_error": "In our tests on 61 crystals, our DFT code and VASP agreed within 0.05 eV on a centre and 1 point on a share nine times in ten, but another choice of orbitals often changes a share by 10 to 60% of itself, and typically moves a centre by 0.1 eV, or by 0.3 for an early metal's d and 0.7 for a metal's p."}, "notes": ["Our DFT code projects the states on free atoms' orbitals, made orthogonal by Löwdin's method, and our own script averages over energy, so counts and shares are approximate.", "A shell's centre is the mean energy of the middle 80% of its filled states, over all its element's atoms, and its marks are the means around their 10% and 90% points. Its count includes its share of the bonds, so a formally empty shell has one too.", "Energies are from the Fermi level, and states are counted down to −12 eV. A shell may have gaps between its marks, so its centre is a mean and needn't be a level. Weight in a distant band can pull a mark far out, and the centre too.", "Densities of states are of both spins, and are converged to about 5%, except beside narrow peaks and in dips. Those at the Fermi level are averaged over about 0.1 eV, so beside a steep edge they take in its tail.", "The rest of the states lies in shells that aren't named, such as most elements' outer s, or in no orbital, as between the atoms. Most metals' empty p shells aren't projected on, so their neighbours' counts and shares take in part of that weight.", "These states are calculated without spin–orbit coupling, which would split Pt 5d.", "The remaining notes are on the crystal's structure and ground state.", "r²SCAN can give a metal moments that are too large, or that the real one lacks, and can choose the wrong order.", "r²SCAN's large moments on Mn made several metals' volumes over 5% too large in our tests."], "caution": "The crystal's structure or ground state is in some doubt; see the notes after the results.", "structure": {"cell": {"a": 3.842, "c": 7.692}, "sites": [["Mn", "1a", 0, 0, 0], ["Mn", "1b", 0, 0, 0.5], ["Mn", "4i", 0, 0.5, 0.2472], ["Rh", "1c", 0.5, 0.5, 0], ["Pt", "1d", 0.5, 0.5, 0.5]], "relaxed_in": "r²SCAN", "starting_structure": "a calculated one from the Materials Project"}, "values": {"filled_shells": {"Mn 3d": {"electrons_per_atom": 5.6, "centre_eV": -3.47, "lower_mark_eV": -5.1, "upper_mark_eV": -1.4}, "Rh 4d": {"electrons_per_atom": 8.5, "centre_eV": -2.96, "lower_mark_eV": -4.9, "upper_mark_eV": -1.3}, "Pt 5d": {"electrons_per_atom": 9.1, "centre_eV": -4.23, "lower_mark_eV": -5.7, "upper_mark_eV": -2.2}}, "states_at_the_fermi_level_per_eV_per_atom": 0.38, "mean_states_per_eV_per_atom_in_ranges_from_the_fermi_level": {"−1.5 to 0 eV": 0.54, "−0.3 to 0 eV": 0.32, "0 to 0.3 eV": 0.54, "0 to 1.5 eV": 1.13}, "shares_at_the_fermi_level_percent": {"Mn 3d": 66, "Rh 4d": 5, "Pt 5d": 3, "the rest": 26}, "states_at_the_fermi_level_per_eV_per_atom_of_its_element": {"Mn 3d": 0.34, "Rh 4d": 0.15, "Pt 5d": 0.085}}, "ground_state": {"method": "r²SCAN", "program": "our DFT code", "energy_above_hull_meV_per_atom": 14, "magnetic_order": "ferrimagnetic"}, "notes_on_the_results": {"notes": ["Within 1.5 eV of the Fermi level the density of states, per eV and atom and averaged over about 0.1 eV, is highest (1.62) at +0.80 eV. Within 1.5 eV of the Fermi level it is lowest (0.30) at −0.20 eV.", "The remaining notes are on the crystal's structure and ground state.", "A non-collinear magnetic order, of which none was calculated, is likely to be lower.", "In its magnetic order, a distortion strains the crystal by up to 0.3%, which is averaged out in the structure that is given."]}, "run_times": {"this_property": ["Our DFT code, r²SCAN single point with density of states (8 atoms, 405 k-points, 2,601-point k-mesh for the density of states, spin-polarised): 49 s on 16 vCPUs (Intel Xeon)."]}}